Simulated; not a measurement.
{"kind": "a ferroelectric domain wall's energy and its barrier to moving", "material": "AlN", "phase": "wurtzite (P6₃mc), whose non-polar parent has flat hexagonal layers. That phase is assumed, and needn't be the stable one, nor switch in practice", "condition": "a bulk crystal strained across its polar axis, by +3% in both directions, with c relaxed, as in a film", "wall": "180° wall on (21-30), an IDB* with a kink every 2½ cells, whose step moves those kinks", "method": "Plane-wave PAW DFT at 0 K, with no applied field and no zero-point energy, in our DFT code, whose builds are named with the runs below. The main method is r²SCAN+rVV10, on whose forces the structures were relaxed. The periodic cell has 108 sites and two walls, and is 28 Å long. Its first two vectors are the single domain's, and its third was free, under that domain's own stress, so that the energies are enthalpies. The two domains were joined at a plane and relaxed, from 3 starts. The learned potential PET-MAD then relaxed 15 shaken or shifted copies of one wall, and found no other low form that passed our tests. The step is a climbing elastic band of 7 images, on which one wall moves by 1.05 Å to its next like place, everywhere at once. PET-MAD relaxed 4 starting paths, and DFT 2 of them, with steps that the potential proposed. All that was done again in r²SCAN and PBEsol, each from its own relaxed crystal. The values in LDA and HSE06 are single points on the main method's structures, stretched to each one's own lattice, which tend to agree better than separate relaxations would. Our DFT code's energies are on a 4×3×1 k-mesh through Γ, where the relaxations had it shifted, at a cutoff of 540 eV (510 in HSE06). Its search for lower electronic states was on for each of those points, which were closed shells, without spin. A real wall moves far more easily, by small nuclei and with the help of heat.", "numerical_checks": "In a few early wurtzites and PbTiO₃, VASP's wall energies and barriers on the same structures lay within 3% of these. In 19 walls a search three times as wide changed no energy by over 0.1%, and lowered no barrier by over 3.4 mJ/m² (7%). In short cells of 17 wurtzites and PbTiO₃ the RPA's wall energies lay 3 to 14% over r²SCAN's, and its barriers within 9%. In AgI, CuI and CuBr its energies were 25 to 290% higher, and its barriers up to 41%. In nine fluorites its energies lay within 3%, but for the Pbca wall's, which were about 10 mJ/m² (35 to 71%) lower, and its barriers were up to 54% higher. In longer cells GaN's values moved by under 1%, and the energy and barrier of PbTiO₃'s 90° wall by 1.5 and 11%.", "series": ["The 180° wall on (21-30), an IDB* with a kink every 2½ cells, whose step moves those kinks, in bulk AlN that is strained across its polar axis, changing the biaxial strain"], "lab_check": "No measured barrier or binding energy was found, nor any directly measured wall energy, so those are unchecked. The main method met five of six marks on walls' structure and gap, which were set beforehand. At GaN's (10-10) wall one domain's Ga layers lie 7.5 pm along c from the other's N layers, against a measured 8 ± 1 (7% less), and the wall expands by 4.7 pm, against 0 ± 4, which is the miss (1.7% of the planes' spacing; Labat et al., doi:10.1021/acsnano.5b03857). That plane is lower than (11-20), as is seen. The gap there is unchanged within 0.4%, where luminescence suggests a fall of 0.55% (arXiv:1607.04036). That met its mark only barely, so small changes of a gap shouldn't be trusted. In GaN with 31% Sc, the steps between facing columns are 2% larger for the metals, and 15% smaller for N, than those imaged in a film that its authors modelled at that share (arXiv:2312.08645).", "wall_energy_mJ_per_m2": {"r²SCAN+rVV10": 249.5, "r²SCAN": 239.0, "PBEsol": 242.7, "LDA": 255.6, "HSE06": 242.3}, "barrier_to_one_step_mJ_per_m2": {"r²SCAN+rVV10": 145.2, "r²SCAN": 146.8, "PBEsol": 128.9, "LDA": 135.1, "HSE06": 143.3}, "agreement": "The methods agree on the sign of the wall's energy, and span 6% of the largest value. The methods agree on the sign of the barrier, and span 12% of the largest value.", "frame": "The wall lies in the xy plane, with the domain A above it and B below, and a step moves it upwards, so that B grows. From the non-polar parent, A's cations are shifted against its anions towards +x, and B's towards −x, and at a 90° wall both towards +z as well. A row is a line of atoms along x.", "in_r²SCAN+rVV10": {"single_domain": {"lattice_Å": {"a": 3.197, "c": 4.882}, "tensile_stress_GPa": {"a": 12.9, "c": 0.0}, "change_of_polarisation_as_the_wall_passes_by_Berry_phases_µC_per_cm2": 241.7}, "expansion_across_the_wall_pm": 4, "offset_of_A's_cation_lattice_from_B's_along_x_and_y_pm": [64, 0], "rows_across_the_wall": {"columns": "element, height above the wall (Å), shift along x (Å) from the middle of its three anions in the basal plane and the two along c", "rows": ["Al -6.6 -0.536", "Al -5.9 -0.536", "Al -5.6 -0.536", "Al -4.9 -0.535", "Al -4.5 -0.537", "Al -3.8 -0.537", "Al -3.5 -0.538", "Al -2.8 -0.536", "Al -2.4 -0.538", "Al -1.7 -0.536", "Al -1.4 -0.433", "Al -0.7 -0.432", "Al -0.3 -0.433", "Al 0.3 0.433", "Al 0.7 0.432", "Al 1.4 0.433", "Al 1.7 0.536", "Al 2.4 0.538", "Al 2.8 0.536", "Al 3.5 0.538", "Al 3.8 0.537", "Al 4.5 0.537", "Al 4.9 0.535", "Al 5.6 0.536", "Al 5.9 0.536", "Al 6.6 0.536", "Al 7.0 0.536"]}, "bonds_and_charges": {"about": "An ion's neighbours are the counter-ions within 1.27 times the mean of its three shortest bonds.", "in_a_domain": {"Al": {"ions_by_number_of_neighbours": {"4": 2}, "shortest_mean_longest_bond_Å": [1.905, 1.918, 1.922], "least_and_most_Bader_charge": [2.5, 2.5]}, "N": {"least_and_most_Bader_charge": [-2.5, -2.5]}}, "within_2.9_Å_of_the_wall": {"Al": {"ions_by_number_of_neighbours": {"4": 12}, "shortest_mean_longest_bond_Å": [1.893, 1.914, 1.932], "least_and_most_Bader_charge": [2.5, 2.5]}, "N": {"least_and_most_Bader_charge": [-2.5, -2.49]}}, "the_same_at_the_top_of_the_step": {"Al": {"ions_by_number_of_neighbours": {"4": 11}, "shortest_mean_longest_bond_Å": [1.881, 1.921, 2.329], "least_and_most_Bader_charge": [2.49, 2.5]}, "N": {"least_and_most_Bader_charge": [-2.51, -2.48]}}}, "step": {"wall's_area_in_the_cell_Å2": 41.3, "images'_energies_meV": [0, 189, 374, 300, 374, 193, 2, 5, 0], "share_of_the_step's_dipole_by_formal_charges": [0.0, 0.14, 0.33, 0.49, 0.67, 0.86, 0.99, 1.0, 1.0], "furthest_move": "Al, by 0.61 Å", "order": "The cell's 2 moving rows go one after another.", "field_that_would_tilt_every_image_below_the_start_to_first_order_MV_per_cm": 20.0}}, "in_r²SCAN": {"lattice_Å": {"a": 3.2, "c": 4.89}, "tensile_stress_GPa": {"a": 12.9, "c": 0.0}, "change_of_polarisation_as_the_wall_passes_by_Berry_phases_µC_per_cm2": 241.9}, "in_PBEsol": {"lattice_Å": {"a": 3.206, "c": 4.883}, "tensile_stress_GPa": {"a": 11.9, "c": 0.0}, "change_of_polarisation_as_the_wall_passes_by_Berry_phases_µC_per_cm2": 237.9}, "band_edges": {"about": "On the k-mesh, with the potentials lined up in the middles of the domains.", "r²SCAN+rVV10": {"gap_of_a_single_domain_eV": 4.259, "gap_of_the_cell_with_walls_eV": 4.16, "shifts_of_its_valence_and_conduction_edges_eV": [0.07, -0.03]}, "HSE06": {"gap_of_a_single_domain_eV": 4.991, "gap_of_the_cell_with_walls_eV": 4.893, "shifts_of_its_valence_and_conduction_edges_eV": [0.07, -0.03]}}, "structure_in_r²SCAN+rVV10": {"about": "The atoms within 5.5 Å of the plane where the domains were joined, in Å.", "cell": [[4.882, 0.0, 0.0], [0.0, 8.458, 0.0], [0.0, 3.022, 28.328]], "atoms": ["Al -0.401 -0.001 -4.899", "N 2.575 -0.001 -4.900", "Al 2.038 1.812 -4.555", "N 0.134 1.813 -4.552", "Al -0.402 5.437 -3.856", "N 2.575 5.435 -3.855", "Al 2.037 7.246 -3.509", "N 0.134 7.248 -3.505", "Al -0.403 2.414 -2.804", "N 2.577 2.418 -2.810", "Al 2.037 4.227 -2.456", "N 0.136 4.226 -2.461", "Al -0.405 7.858 -1.755", "N 2.579 7.852 -1.764", "Al 2.055 1.198 -1.439", "N 0.123 1.201 -1.430", "Al -0.387 4.857 -0.733", "N 2.566 4.844 -0.730", "Al 2.054 6.634 -0.387", "N 0.125 6.646 -0.380", "Al 0.225 1.824 0.388", "N 2.154 1.811 0.382", "Al 2.666 3.600 0.735", "N -0.287 3.614 0.732", "Al 0.224 7.260 1.441", "N 2.156 7.256 1.432", "Al 2.684 0.599 1.757", "N -0.300 0.606 1.766", "Al 0.242 4.231 2.458", "N 2.143 4.232 2.462", "Al 2.682 6.043 2.806", "N -0.298 6.039 2.812", "Al 0.242 1.212 3.511", "N 2.145 1.210 3.506", "Al 2.681 3.021 3.857", "N -0.296 3.023 3.857", "Al 0.241 6.645 4.557", "N 2.145 6.645 4.554", "Al 2.680 8.458 4.901", "N -0.296 8.458 4.902"]}, "run_times": ["r²SCAN+rVV10 relaxation of the unit cell in our DFT code, with starts or steps proposed by the learned potential PET-MAD, and its Berry phases, 2 runs (4 atoms): 26 to 29 s each on 8 vCPUs (AMD EPYC).", "r²SCAN+rVV10 relaxations and elastic bands of a clean wall in our DFT code, with starts or steps proposed by the learned potential PET-MAD (108 atoms): 1,408 s on 8 vCPUs (AMD EPYC).", "r²SCAN+rVV10 single points in our DFT code, with a search for lower electronic states (108 atoms): 88 s on 8 vCPUs (AMD EPYC).", "LDA relaxation of the unit cell in our DFT code, with starts or steps proposed by the learned potential PET-MAD, and its Berry phases, 2 runs (4 atoms): 17 to 18 s each on 8 vCPUs (AMD EPYC).", "LDA single points in our DFT code, with a search for lower electronic states (108 atoms): 51 s on 8 vCPUs (AMD EPYC).", "HSE06 relaxation of the unit cell in our DFT code, with starts or steps proposed by the learned potential PET-MAD, 2 runs (4 atoms): 19 to 21 s each on 8 vCPUs (AMD EPYC).", "HSE06 single points in our DFT code, with a search for lower electronic states (108 atoms): 38 s on one H100.", "r²SCAN relaxation of the unit cell in our DFT code, with starts or steps proposed by the learned potential PET-MAD, and its Berry phases, 2 runs (4 atoms): 22 to 31 s each on 8 vCPUs (AMD EPYC).", "r²SCAN relaxations and elastic bands of a clean wall in our DFT code, with starts or steps proposed by the learned potential PET-MAD (108 atoms): 786 s on 8 vCPUs (AMD EPYC).", "r²SCAN single points in our DFT code, with a search for lower electronic states (108 atoms): 76 s on 8 vCPUs (AMD EPYC).", "PBEsol relaxation of the unit cell in our DFT code, with starts or steps proposed by the learned potential PET-MAD, and its Berry phases, 2 runs (4 atoms): 20 to 22 s each on 8 vCPUs (AMD EPYC).", "PBEsol relaxations and elastic bands of a clean wall in our DFT code, with starts or steps proposed by the learned potential PET-MAD (108 atoms): 581 s on 8 vCPUs (AMD EPYC).", "PBEsol single points in our DFT code, with a search for lower electronic states (108 atoms): 52 s on 8 vCPUs (AMD EPYC)."]}